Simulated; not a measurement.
{"material": "amorphous Ta₅₀Hf₂₈Al₂₂ oxide", "nominal_atomic_percent": {"Al": 7.01, "Hf": 8.92, "O": 68.15, "Ta": 15.92}, "how_its_cells_were_made": "The learned potential PET-MAD-S 1.6 cooled 6 melts of about 100 atoms (starting temperature 4200 to 4400 K) at 92 to 98 K/ps, with its pressure corrected to DFT's, to 45% of their starting temperature, and then to 300 K in a few ps. VASP, in r²SCAN+rVV10 without spin, then relaxed each glass's atoms and volume at 0 K. Springs kept the hot anions from pairing. So fast a quench leaves more disorder than a real glass has, and the composition may really crystallise or unmix.", "cell": "Number 1 of 6. One cell's values scatter about the glass's.", "atoms_in_the_cell": {"Al": 7, "Hf": 9, "O": 66, "Ta": 15}, "structure": {"method": "A learned potential's quench, last relaxed in r²SCAN+rVV10 by our DFT code.", "cubic_cell_side_angstrom": 10.603, "positions_angstrom": {"Al": [[3.82, 1.94, 8.28], [4.11, 10.39, 3.52], [8.58, 1.93, 5.95], [10.49, 8.14, 3.64], [5.41, 5.06, 2.08], [8.58, 6.08, 4.41], [1.12, 0.45, 3.07]], "Hf": [[4.65, 9.26, 8.21], [0.64, 3.3, 7.52], [3.02, 2.42, 5.06], [5.62, 4.29, 9.48], [1.96, 9.48, 5.62], [7.95, 3.67, 1.35], [6.75, 6.9, 6.86], [9.49, 5.91, 8.95], [7.59, 9.5, 4.83]], "O": [[4.7, 7.74, 6.83], [3.9, 5.29, 9.65], [6.3, 3.7, 2.68], [0.55, 6.85, 9.3], [4.77, 6.21, 3.2], [0.6, 9.72, 4.04], [2.43, 6.24, 7.4], [1.92, 5.66, 0.56], [6.84, 9.01, 7.28], [1.15, 9.75, 10.23], [7.69, 5.34, 5.73], [9.39, 3.24, 2.81], [3.65, 7.45, 1.4], [10.37, 1.56, 8.38], [3.56, 7.94, 9.49], [6.38, 5.18, 0.63], [5.23, 5.49, 5.94], [7.87, 0.44, 8.76], [1.3, 7.32, 2.86], [2.3, 1.07, 9.1], [9.01, 5.21, 0.39], [5.15, 3.24, 7.71], [3.82, 4.44, 1.64], [7.07, 3.01, 10.08], [8.38, 10.05, 3.11], [5.12, 9.73, 2.2], [4.12, 2.78, 9.92], [1.47, 4.52, 2.83], [2.41, 9.3, 7.61], [4.67, 0.51, 7.79], [6.4, 7.68, 4.88], [9.56, 3.83, 8.78], [9.08, 2.04, 0.37], [9.89, 9.42, 8.39], [10.27, 5.46, 4.54], [2.64, 2.43, 7.01], [9.56, 7.85, 2.07], [8.55, 7.26, 7.67], [8.0, 5.64, 2.79], [6.68, 5.27, 8.11], [8.37, 9.78, 0.22], [2.8, 6.12, 4.6], [1.32, 2.02, 3.84], [1.63, 4.03, 5.52], [4.95, 3.06, 5.1], [8.41, 7.42, 10.01], [0.83, 7.74, 5.5], [6.07, 8.82, 9.66], [8.53, 0.23, 5.82], [2.61, 10.49, 2.3], [10.05, 2.84, 5.71], [7.31, 2.69, 4.94], [8.95, 7.82, 4.59], [0.05, 0.44, 1.72], [5.95, 0.15, 4.38], [1.95, 2.21, 0.86], [7.27, 1.56, 2.1], [4.25, 1.7, 3.16], [7.72, 2.72, 7.32], [3.11, 0.43, 4.97], [6.57, 7.72, 1.43], [0.81, 0.25, 6.45], [0.02, 5.28, 7.19], [1.68, 4.05, 9.14], [4.0, 10.2, 10.5], [3.67, 8.73, 4.42]], "Ta": [[8.54, 2.16, 9.09], [2.42, 6.5, 9.33], [2.34, 0.32, 0.38], [8.26, 6.88, 1.28], [4.98, 8.61, 0.78], [6.06, 1.95, 3.58], [2.67, 3.78, 0.17], [6.31, 3.88, 6.31], [1.28, 5.97, 5.93], [0.18, 3.65, 3.92], [2.59, 6.13, 2.45], [0.9, 10.45, 8.3], [4.54, 7.07, 4.93], [8.09, 9.07, 8.86], [8.79, 0.35, 1.52]]}}, "density": {"method": "The volume that VASP's r²SCAN+rVV10 gave after the learned potential's quench.", "known_error": "It was 4% from the measured density (root mean square) in 45 oxide glasses and dense films.", "g_per_cm3": 7.75}, "thermal_conductivity": {"method": "Calculated by the harmonic theory of Allen and Feldman, in r²SCAN+rVV10 without spin, by our plane-wave PAW DFT code. That relaxed the cell's atoms again at its volume, to 0.003 eV/Å, and found its force constants by perturbation theory, at 500 eV and Γ. They were interpolated to 4×4×4 wavevectors, with the long-ranged forces of the Born charges. A mode's diffusivity sums its couplings to the others by the heat flux, and we gave that sum's delta function a Gaussian's standard deviation of 1.2 meV, which is four spacings of the lower half of the modes. The modes have Bose–Einstein statistics, and the structure is frozen at every temperature. Anharmonicity, the long free paths of sound waves, any electrons' heat and a film's interfaces are left out.", "known_error": "It usually reads low, and it failed its check on films. For about 55 bulk oxide glasses at room temperature, it gave a median 0.8 of the measured value, and 0.65 to 1.1 for eight in ten. About a quarter of those were measured as diffusivities, which we multiplied by our own heat capacities. For 19 oxide and nitride films the median was 0.8 too, but that range was 0.5 to 1.6, and it predicted the changes between one laboratory's films no better than assuming none. In–Zn and In–Ga–Zn oxides read 0.45 to 0.75, and no oxide of Hf or Zr could be checked. Other temperatures are nearly unchecked, and the cold values can be much lower still, as Si₃N₄'s was at 100 K.", "at_300_k_w_per_m_k": 0.847, "along_x_y_and_z_at_300_k_w_per_m_k": [0.875, 0.819, 0.845], "by_temperature_w_per_m_k": {"100 K": 0.397, "150 K": 0.561, "200 K": 0.685, "250 K": 0.778, "300 K": 0.847, "400 K": 0.936, "500 K": 0.988, "600 K": 1.02}}, "dielectric_response": {"method": "Perturbation theory in r²SCAN+rVV10 by our DFT code, on a shifted 2×2×2 mesh, with the ions' part from the harmonic modes at Γ. One soft mode can dominate that part in a cell.", "known_error": "These weren't themselves checked against measurements. In 356 oxide cells both constants were a median 2% above those of a method in VASP, whose static constant erred by about 25% against measured oxides. That one was 1.6 to 1.8 times too high for five of nine films with much La or Zr, and only 0.4 to 0.6 of the four highest measured constants, those of Nb₂O₅, SrTa₂O₆, LaLuO₃ and a bismuth borate.", "electronic_dielectric_constant": 4.23, "static_dielectric_constant": 19.1, "mean_born_charges_e": {"Al": 3.28, "Hf": 5.03, "O": -2.42, "Ta": 6.09}}, "run_times": ["r²SCAN+rVV10 relaxation, perturbation theory with a field and Allen–Feldman sums in our DFT code (97 atoms): 544 s on 16 vCPUs (AMD EPYC)."]}